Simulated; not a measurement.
{"formula": "C14H24Cl12MnN8Nb6", "space_group": "Fm-3m", "property": "dielectric response", "method": {"name": "r²SCAN+rVV10 finite displacements for the vibrations and the Born charges, by forces and Berry phases, and HSE06 perturbation theory for the electronic permittivity, at 0 K, in its magnetic order", "program": "dft", "known_error": "In our tests of this method on magnetic insulators in which HSE06 gave a value, most of them with a U, the electronic permittivity was typically 5% from the measured one (12 crystals, whose mean errors reached 10%), and the static one typically 7% (15, many measured at room temperature, whose mean errors reached 21%), but no tested crystal was molecular or hydrogen-bonded."}, "notes": ["Perturbation theory here doesn't take r²SCAN with spin, so the electronic permittivity is HSE06's, on the same structure.", "Harmonic stretches of bonds to H lie several per cent above the real ones.", "Any group that turns in the real crystal, and would add to the static permittivity, is held here in one orientation.", "The indices and the reflectance, at normal incidence, hold well below the gap and above the vibrations, and the polarisability is by Clausius and Mossotti's relation.", "Tensors have x along a and y in the plane of a and b, and a Born tensor is that of the atom at its site's listed position, with a row for each direction of the field. An element's sites are numbered in the structure's order.", "The listed frequencies are harmonic, at Γ and transverse, with each degenerate set given once. Stability away from Γ wasn't calculated.", "The remaining notes are on the crystal's structure and ground state.", "Without a U, the gap in r²SCAN+rVV10 of a compound with moments on an open d shell can be several times too narrow.", "r²SCAN+rVV10 can choose the wrong magnetic order, or give one to a crystal that really has none."], "caution": "Some of these results are doubtful; see the notes after them.", "values": {"static_permittivity": 4.57, "electronic_permittivity": 3.34, "ionic_permittivity": 1.23, "refractive_index": 1.83, "principal_refractive_indices": [1.828, 1.828, 1.828], "birefringence": 0.0, "reflectance_below_the_gap": 0.086, "electronic_polarisability_Å3_per_formula_unit": 94.9, "static_permittivity_tensor": [[4.57, 0, 0], [0, 4.57, 0], [0, 0, 4.57]], "electronic_permittivity_tensor": [[3.34, 0, 0], [0, 3.34, 0], [0, 0, 3.34]], "born_charges_e": [{"site": "Mn", "mean": 3.36}, {"site": "Nb", "mean": 1.39, "tensor": [[1.92, 0, 0], [0, 1.13, 0], [0, 0, 1.13]]}, {"site": "C1", "mean": 0.02, "tensor": [[-0.03, 0, 0], [0, 0.05, 0], [0, 0, 0.05]]}, {"site": "C2", "mean": 0.33, "tensor": [[0.33, 0.08, 0.08], [0.08, 0.33, 0.08], [0.08, 0.08, 0.33]]}, {"site": "N1", "mean": -0.54}, {"site": "N2", "mean": -1.03, "tensor": [[-1.88, 0, 0], [0, -0.6, 0], [0, 0, -0.6]]}, {"site": "H", "mean": 0.05, "tensor": [[0.06, 0.01, -0.01], [0.01, 0.06, -0.01], [-0.06, -0.06, 0.02]]}, {"site": "Cl", "mean": -0.7, "tensor": [[-0.31, 0, 0], [0, -0.9, -0.66], [0, -0.66, -0.9]]}], "infrared_active_frequencies_cm-1": [80, 129, 158, 166, 234, 264, 318, 360, 395, 450, 943, 1296, 1429, 1505, 2209, 3065, 3172], "permittivity_that_each_adds": [0.41, 0.02, 0.07, 0.34, 0.04, 0.0, 0.2, 0.0, 0.14, 0.0, 0.0, 0.0, 0.0, 0.0, 0.0, 0.0, 0.0], "other_optical_frequencies_cm-1": [23, 80, 95, 106, 114, 119, 120, 140, 156, 156, 158, 166, 168, 186, 190, 194, 225, 241, 242, 248, 276, 295, 295, 296, 310, 321, 329, 348, 352, 371, 372, 377, 386, 429, 450, 747, 747, 943, 1063, 1063, 1177, 1178, 1295, 1429, 1460, 1461, 1470, 1474, 1484, 1486, 1506, 2208, 2212, 3065, 3071, 3071, 3167, 3167, 3167, 3168, 3172], "highest_polar_longitudinal_frequency_cm-1": 3172}, "structure": {"cell": {"a": 15.365}, "sites": [["Mn", "4a", 0, 0, 0], ["Nb", "24e", 0.3654, 0, 0], ["C", "24e", 0.219, 0, 0], ["C", "32f", 0.1938, 0.1938, 0.1938], ["N", "8c", 0.25, 0.25, 0.25], ["N", "24e", 0.1435, 0, 0], ["H", "96k", 0.1533, 0.1533, 0.2355], ["Cl", "48i", 0.5, 0.1593, 0.1593]], "relaxed_in": "r²SCAN+rVV10", "starting_structure": "a measured one from the Crystallography Open Database"}, "ground_state": {"method": "r²SCAN+rVV10", "program": "dft", "energy_above_hull_meV_per_atom": 258, "magnetic_order": "ferromagnetic", "kind_of_order_is_decided_in_this_method": false}, "notes_on_the_results": {"notes": ["Those differ slightly, which adds to the error of any difference between the runs, and can by itself fail a check.", "Of the 1.23 that the ions add to the mean permittivity, 0.41 comes from the vibration at 80 cm⁻¹ (kinetic energy 54% C, 21% N and 13% H), 0.34 from that at 166 cm⁻¹ (46% Mn, 31% N and 12% C) and 0.20 from that at 318 cm⁻¹ (57% Cl, 24% Nb and 15% C). The polar vibrations' mean frequency, weighted by what each adds and taken over inverse squares, is 121 cm⁻¹.", "The lowest optical vibration's kinetic energy is 35% Cl, 28% N, 21% Nb and 15% C, and the highest one's 90% H.", "The lowest vibration at Γ, at 23 cm⁻¹, is too near zero to tell whether the crystal would distort.", "Where the gap without exact exchange is narrow or closed, as it is here, HSE06's electronic permittivity can be far off.", "The structure's symmetry forbids piezoelectricity.", "For comparison, the crystal was relaxed again and calculated wholly in PBEsol, with a U of 3.9 eV on Mn, without dispersion forces. Its volume there is 1.2% larger. Its gap on the k-mesh is then 1.15 eV. That gives a mean electronic permittivity of 3.50 and a static one of 4.90, with the lowest vibration at 33 cm⁻¹. That relaxation, and any run in PBEsol with phonons or Berry phases, count in this record's times, but not in its values.", "The remaining notes are on the crystal's structure and ground state.", "The magnetic order is undecided, since the lowest states are too close to rank with confidence. The spins lie 10.9 Å or more apart and hardly couple, so they would be paramagnetic at all but the lowest temperatures."]}, "run_times": {"this_property": ["r²SCAN+rVV10 finite-difference Γ-point phonons with their ground state (65 atoms, 3×3×3 k-mesh, spin-polarised): 18 min on 16 vCPUs (Intel Xeon).", "r²SCAN+rVV10 single point with Berry-phase polarisation, 21 runs (65 atoms, 4×4×4 k-mesh, spin-polarised): 21 s to 3.2 min each on 16 vCPUs, summing to 28 min.", "HSE06 single point (65 atoms, 2×2×2 k-mesh, spin-polarised): 99 s on 16 vCPUs (Intel Xeon).", "HSE06 DFPT permittivity and Born charges with their ground state (65 atoms, 2×2×2 k-mesh, further k-points of its own for the field's response, spin-polarised): 4.3 min on 32 vCPUs (AMD EPYC).", "r²SCAN+rVV10 finite-difference Γ-point phonons with their ground state (65 atoms, 5×5×5 k-mesh, spin-polarised): 2.0 h on 16 vCPUs (Intel Xeon).", "PBEsol+U single point (65 atoms, 16 k-points, spin-polarised): 19 s on 4 vCPUs (AMD EPYC).", "PBEsol+U relaxation, 2 runs (65 atoms, spin-polarised): 15 s (4×4×4 k-mesh, 2 steps) and 21 s (16 k-points, 7 steps) on 16 vCPUs (AMD EPYC).", "PBEsol+U single point with band energies, 2 runs (65 atoms, 4×4×4 k-mesh, spin-polarised): 16 s (bands at 8 k-points) and 20 s (bands at 6 k-points) on 16 vCPUs (AMD EPYC).", "PBEsol+U DFPT Γ-point phonons, permittivity and Born charges with their ground state (65 atoms, 3×3×3 k-mesh, further k-points of its own for the field's response, spin-polarised): 9.3 min on 16 vCPUs (Intel Xeon).", "Together these used 50 vCPU-hours."]}}